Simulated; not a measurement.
{"material": "amorphous SiO₂/largely crystalline HfO₂ with an oxide layer of 50% Gd and 50% Sc, at 3.6×10¹⁴ cations/cm²", "family": "thinner and thicker dipole layers between amorphous silica and largely crystalline hafnia", "design": {"dopant": "Gd", "codopant": "Sc", "share": 50, "cations": 4}, "added_cations_1e14_per_cm2": {"Gd": 1.81, "Sc": 1.81}, "method": "Learned potentials made this structure. NEP89 quenched the two films, and PET-MAD relaxed them, and then, with every mass set to 25 u, melted the middle of the stack at 5000 K, held it at 3200 K for 4.5 ps, cooled it to 1400 K in 9 ps and then to 100 K, and relaxed it. r²SCAN in VASP at 420 eV (PAW, Γ point, dipole correction) then relaxed it for up to 12 steps, towards 0.12 eV/Å. Atoms tagged 0 stayed where the potentials put them, and those tagged 2 moved as one body. A threshold shift is the vacuum step of a blank, which is the same stack with a layer of HfO₂, less this stack's. The learned potential is poor for open 4f shells, so it melted Y in place of Gd, and only the DFT relaxation tells the two apart. There Gd is trivalent, with its 4f electrons held in the core, so their levels are left out of the gap. Our DFT code has no PAW file of Eu, Gd or Yb with 4f in the core, so VASP calculated these cells. The undoped ones are our DFT code's. The blank's layer has as many cations as this one. What HSE06 adds to the blank is taken from a blank with eight. No cell was tested for whether bonds still join the silica to the hafnia.", "check_against_measurements": "At this dose the method failed its check. With La, Al and Y, mean shifts from the blank were 0.165 V off, where predicting no shift gives 0.166, though the three came out in the measured order. From the stack with no layer, which wasn't the check's zero, they were 0.05 V off. The measured values were interpolated or scaled from other doses, and the other elements and quantities are unchecked at this one. Measured with Gd alone, in other stacks: about −0.35 V from a cap of unknown dose, though +0.11 V without the gate's silicon overlayer (Caraveo-Frescas et al., Applied Physics Letters, 2012). Measured with Sc alone, in other stacks: −0.05 V for a whole film of its oxide, with fixed charge taken out (Adachi et al., ECS Transactions 11(4), 157, 2007).", "limits": "There is no silicon channel, gate metal or fixed charge, and the layer was put at the interface by hand. The potentials have no explicit long-range electrostatics. PET-MAD's energies favour large dipoles more than r²SCAN's do, so it probably exaggerates differences between layers. The slab's free faces can set its gap. The melt's height is fixed by an assumed volume for each oxide, which the added thickness mostly repeats.", "note": "This is one small glass. Its step scatters from glass to glass by 0.6 to 1.2 V, depending on the layer, so only the mean of many is a prediction. A state's shares are of its weight inside VASP's PAW spheres, and another division would give other shares.", "zero_of_the_shifts": "The blank only adds HfO₂ to HfO₂, which should shift nothing, yet its vacuum step lies 0.21 ± 0.05 V from that of the stack with no layer, for an unknown cause. So the zero of these shifts is unsure by about that much, and those from the blank were mostly more negative than the measured ones. This layer's mean shift is negative from the blank and positive from the stack with no layer, so the calculation doesn't show which way it moves a threshold.", "threshold_shift_of_all_cells_V": {"mean": -0.132, "standard_error": 0.083, "cells": 128, "mean_from_the_stack_with_no_layer": 0.081}, "r2SCAN": {"vacuum_step_hafnia_less_silica_eV": 0.562, "slab_gap_eV": 4.288, "highest_filled_state_shares": {"Si": 0.0, "O": 0.92, "Hf": 0.08, "Sc": 0.0, "Gd": 0.0}, "lowest_empty_state_shares": {"Si": 0.0, "O": 0.12, "Hf": 0.39, "Sc": 0.45, "Gd": 0.03}, "threshold_shift_V": -1.061, "largest_force_left_eV_per_angstrom": 0.113, "dopants": {"Gd": {"effective_coordination_number": 5.81, "oxygen_bond_angstrom": 2.342, "share_of_its_oxygens_on_Si": 0.5, "share_of_its_oxygens_on_Hf": 0.67}, "Sc": {"effective_coordination_number": 4.89, "oxygen_bond_angstrom": 2.054, "share_of_its_oxygens_on_Si": 0.22, "share_of_its_oxygens_on_Hf": 0.78}}, "Si_O_Si_bridges": 42, "oxygens_on_one_Si": 12, "O_O_bonds": 0}, "structure_from_the_learned_potentials": {"cell_angstrom": [10.5, 10.5, 29.0], "elements": "Si O O Si Si Si Si O O Si Si O Si O O O O O O Si O O Si O O O O Si O Si O Si O O O O O O Si O O O Si O Si O Si Si O Si O Si Si O O Si O O O O O O O Si O Si O O O O O O O O O O Hf O O O O O O Hf Hf O Hf Hf Hf Hf O Hf O O Hf Hf Hf O O O O O O Hf Hf O O O O O O O Hf O O Hf O O O O O Hf O Hf O O O O O O O Hf O Hf O Hf Hf O O O Hf O Hf Hf Sc O O Gd O O O Gd Sc O", "tags": "1110011111001010100011011001101010001010101110000111001010011011011101011112112112111111121112112111212211211121221112212111221212211211211122111111111111", "positions_angstrom": [[3.555, 2.578, 14.299], [4.499, 4.368, 10.876], [1.424, 0.808, 11.708], [3.596, 3.694, 6.777], [5.059, 10.08, 8.597], [9.245, 3.409, 12.065], [2.612, 6.635, 12.361], [9.574, 1.78, 12.152], [0.629, 4.384, 16.101], [8.932, 8.539, 13.063], [6.963, 6.134, 8.364], [6.933, 4.547, 8.655], [10.338, 0.481, 11.467], [4.485, 0.013, 5.387], [3.278, 2.538, 12.681], [4.47, 0.942, 7.901], [2.429, 1.506, 14.825], [0.477, 1.61, 8.044], [4.698, 9.013, 7.449], [1.615, 8.083, 7.236], [7.631, 6.297, 14.881], [10.321, 5.861, 9.497], [4.222, 6.594, 6.73], [0.085, 4.075, 11.482], [8.053, 3.596, 10.958], [10.227, 4.294, 7.386], [6.672, 10.283, 8.764], [4.24, 9.124, 11.394], [5.82, 4.098, 13.394], [5.058, 1.201, 6.384], [8.468, 4.318, 16.265], [3.952, 9.093, 5.986], [10.046, 0.101, 9.93], [4.401, 7.62, 5.449], [2.312, 8.982, 6.027], [0.42, 6.954, 7.164], [3.876, 0.002, 12.24], [8.428, 6.353, 7.662], [4.371, 3.159, 9.794], [5.656, 6.439, 7.472], [9.894, 9.817, 12.531], [4.059, 3.789, 8.325], [2.976, 1.32, 11.688], [3.368, 1.944, 10.248], [7.249, 3.247, 9.587], [4.502, 2.638, 5.933], [7.608, 0.792, 7.865], [0.862, 3.185, 7.861], [8.03, 2.126, 8.736], [6.832, 7.414, 11.194], [3.397, 4.091, 14.776], [0.83, 4.908, 10.343], [9.959, 5.845, 7.903], [2.048, 3.235, 6.761], [5.722, 8.538, 11.651], [10.395, 0.1, 8.298], [6.886, 7.187, 9.597], [1.39, 3.783, 9.288], [3.802, 5.15, 6.129], [4.212, 9.644, 9.876], [3.975, 5.868, 12.85], [8.996, 0.065, 7.436], [9.928, 7.506, 13.868], [5.204, 4.974, 12.215], [0.916, 9.347, 8.037], [1.214, 3.361, 17.19], [5.85, 2.501, 9.887], [3.07, 8.066, 11.729], [6.688, 1.162, 6.549], [1.882, 5.836, 11.157], [2.917, 7.122, 7.645], [6.378, 6.004, 11.798], [3.624, 10.138, 19.385], [2.835, 3.006, 17.101], [7.397, 8.513, 17.086], [6.721, 0.254, 23.613], [8.118, 4.102, 18.199], [5.715, 9.889, 15.922], [8.651, 6.03, 21.973], [7.183, 6.027, 18.124], [5.022, 5.313, 16.414], [9.915, 3.99, 21.232], [6.339, 3.433, 19.064], [9.35, 0.642, 17.435], [9.54, 5.418, 15.066], [9.521, 5.378, 18.807], [2.812, 1.041, 17.983], [5.385, 6.561, 18.975], [0.134, 2.351, 20.253], [5.248, 5.831, 22.483], [9.127, 7.52, 19.955], [5.603, 2.265, 20.696], [6.392, 3.119, 16.484], [3.561, 9.422, 22.441], [5.976, 9.67, 18.171], [10.311, 5.915, 20.657], [7.587, 7.609, 21.267], [3.878, 2.391, 19.471], [7.748, 9.097, 13.981], [4.824, 1.25, 17.432], [6.633, 4.832, 23.457], [2.677, 9.877, 16.912], [0.353, 7.531, 21.737], [5.481, 9.873, 22.423], [2.776, 8.355, 18.362], [6.54, 8.344, 19.601], [7.395, 2.697, 21.523], [6.218, 6.055, 20.748], [8.59, 1.203, 15.558], [3.667, 7.473, 20.075], [1.973, 2.494, 21.358], [1.063, 8.124, 19.224], [2.725, 0.565, 21.186], [6.046, 7.901, 22.593], [1.214, 3.647, 18.848], [8.79, 7.431, 17.98], [4.021, 5.01, 18.86], [6.366, 0.286, 20.806], [4.607, 4.117, 21.46], [9.062, 4.074, 13.522], [3.494, 6.562, 22.985], [2.903, 4.098, 20.384], [1.925, 6.71, 13.842], [0.828, 8.151, 15.328], [8.529, 9.288, 21.884], [9.873, 0.822, 21.328], [1.688, 9.537, 14.241], [8.885, 2.418, 23.562], [2.338, 7.217, 16.468], [1.821, 5.656, 20.95], [4.441, 1.308, 22.009], [4.778, 3.46, 17.677], [8.294, 7.844, 11.729], [8.163, 0.946, 22.444], [4.764, 8.036, 17.72], [10.22, 9.258, 20.574], [8.287, 4.073, 22.658], [9.22, 2.38, 18.709], [1.351, 0.851, 19.43], [7.308, 0.657, 17.739], [2.444, 7.689, 21.741], [1.439, 9.62, 21.489], [6.576, 1.216, 15.878], [3.558, 6.132, 15.201], [6.566, 4.65, 15.162], [9.958, 6.939, 16.435], [10.353, 9.761, 16.106], [0.367, 0.792, 14.649], [4.639, 7.745, 14.71], [0.661, 1.791, 16.92], [9.38, 9.6, 18.678], [3.739, 10.047, 14.872], [6.615, 8.089, 15.244], [4.911, 1.666, 14.624]]}, "structure_after_r2SCAN": {"cell_angstrom": [10.5, 10.5, 29.0], "elements": "Si O O Si Si Si Si O O Si Si O Si O O O O O O Si O O Si O O O O Si O Si O Si O O O O O O Si O O O Si O Si O Si Si O Si O Si Si O O Si O O O O O O O Si O Si O O O O O O O O O O Hf O O O O O O Hf Hf O Hf Hf Hf Hf O Hf O O Hf Hf Hf O O O O O O Hf Hf O O O O O O O Hf O O Hf O O O O O Hf O Hf O O O O O O O Hf O Hf O Hf Hf O O O Hf O Hf Hf Sc O O Gd O O O Gd Sc O", "tags": "1110011111001010100011011001101010001010101110000111001010011011011101011112112112111111121112112111212211211121221112212111221212211211211122111111111111", "positions_angstrom": [[3.159, 2.575, 14.239], [4.373, 4.29, 10.89], [1.339, 0.677, 11.549], [3.596, 3.694, 6.777], [5.059, 10.08, 8.597], [9.199, 3.375, 12.043], [2.492, 6.644, 12.332], [9.547, 1.74, 12.164], [0.166, 4.347, 16.05], [8.743, 8.512, 12.998], [6.963, 6.134, 8.364], [6.933, 4.547, 8.655], [10.242, 0.419, 11.423], [4.485, 0.013, 5.387], [2.969, 2.536, 12.61], [4.47, 0.942, 7.901], [1.994, 1.524, 14.723], [0.477, 1.61, 8.044], [4.698, 9.013, 7.449], [1.615, 8.083, 7.236], [7.239, 6.284, 14.787], [10.271, 5.838, 9.496], [4.222, 6.594, 6.73], [0.039, 4.028, 11.449], [8.008, 3.553, 10.948], [10.227, 4.294, 7.386], [6.672, 10.283, 8.764], [4.149, 9.116, 11.387], [5.621, 4.058, 13.421], [5.058, 1.201, 6.384], [8.002, 4.278, 16.161], [3.952, 9.093, 5.986], [9.938, 0.076, 9.884], [4.401, 7.62, 5.449], [2.312, 8.982, 6.027], [0.42, 6.954, 7.164], [3.762, 0.0, 12.213], [8.428, 6.353, 7.662], [4.322, 3.115, 9.784], [5.656, 6.439, 7.472], [9.701, 9.766, 12.435], [4.059, 3.789, 8.325], [2.841, 1.286, 11.625], [3.331, 1.882, 10.201], [7.218, 3.236, 9.574], [4.502, 2.638, 5.933], [7.608, 0.792, 7.865], [0.862, 3.185, 7.861], [8.03, 2.126, 8.736], [6.7, 7.344, 11.181], [3.091, 4.085, 14.75], [0.788, 4.888, 10.338], [9.959, 5.845, 7.903], [2.048, 3.235, 6.761], [5.604, 8.47, 11.673], [10.395, 0.1, 8.298], [6.805, 7.181, 9.582], [1.39, 3.783, 9.288], [3.802, 5.15, 6.129], [4.207, 9.625, 9.864], [3.837, 5.857, 12.819], [8.996, 0.065, 7.436], [9.658, 7.479, 13.879], [5.047, 4.931, 12.224], [0.916, 9.347, 8.037], [0.693, 3.286, 17.127], [5.817, 2.492, 9.862], [2.956, 8.083, 11.707], [6.688, 1.162, 6.549], [1.822, 5.851, 11.095], [2.917, 7.122, 7.645], [6.232, 5.924, 11.742], [2.952, 10.031, 19.298], [2.298, 2.924, 17.022], [6.928, 8.342, 16.94], [6.124, 0.069, 23.483], [7.536, 3.942, 18.077], [5.356, 9.84, 15.774], [8.054, 5.846, 21.842], [6.654, 5.866, 17.998], [4.511, 5.316, 16.534], [9.318, 3.805, 21.101], [5.77, 3.294, 19.001], [8.818, 0.53, 17.384], [9.137, 5.386, 15.026], [8.961, 5.216, 18.682], [2.236, 0.939, 17.878], [4.822, 6.391, 18.78], [-0.449, 2.174, 20.166], [4.652, 5.646, 22.352], [8.557, 7.334, 19.865], [5.002, 2.114, 20.6], [5.935, 3.098, 16.514], [2.964, 9.237, 22.31], [5.6, 9.459, 18.016], [9.715, 5.725, 20.552], [6.99, 7.424, 21.136], [3.312, 2.231, 19.344], [7.53, 9.117, 13.841], [4.227, 1.148, 17.234], [6.036, 4.647, 23.326], [2.076, 9.768, 16.812], [-0.244, 7.346, 21.606], [4.884, 9.688, 22.292], [2.231, 8.271, 18.324], [6.049, 8.134, 19.431], [6.798, 2.512, 21.393], [5.578, 5.908, 20.594], [8.09, 1.178, 15.534], [3.076, 7.326, 19.954], [1.376, 2.309, 21.227], [0.465, 7.999, 19.056], [2.128, 0.38, 21.055], [5.45, 7.716, 22.462], [0.662, 3.507, 18.784], [8.285, 7.245, 17.905], [3.443, 4.848, 18.804], [5.769, 0.101, 20.675], [4.01, 3.932, 21.329], [8.964, 4.042, 13.474], [2.898, 6.377, 22.854], [2.306, 3.928, 20.275], [1.705, 6.697, 13.746], [0.408, 8.189, 15.398], [7.933, 9.103, 21.754], [9.277, 0.637, 21.198], [1.224, 9.52, 14.222], [8.289, 2.233, 23.432], [1.875, 7.13, 16.444], [1.225, 5.472, 20.82], [3.844, 1.123, 21.879], [4.222, 3.334, 17.619], [8.171, 7.746, 11.684], [7.566, 0.761, 22.313], [4.216, 7.987, 17.65], [9.62, 9.078, 20.472], [7.69, 3.888, 22.527], [8.674, 2.264, 18.599], [0.721, 0.72, 19.27], [6.781, 0.572, 17.663], [1.848, 7.504, 21.61], [0.843, 9.436, 21.358], [6.095, 1.204, 15.83], [3.137, 6.139, 15.209], [6.104, 4.712, 15.251], [9.528, 6.892, 16.396], [9.831, 9.738, 16.056], [-0.121, 0.827, 14.601], [4.261, 7.687, 14.709], [0.136, 1.726, 16.817], [8.767, 9.442, 18.583], [3.294, 10.044, 14.859], [6.279, 8.111, 15.024], [4.503, 1.66, 14.556]]}, "run_times": ["melt and quench of 2 cells with the learned potential PET-MAD, 64 runs (154 atoms): 2,725 to 5,747 s each on 4 vCPUs (AMD EPYC, Intel Xeon).", "r²SCAN relaxation in VASP, 128 runs (154 atoms): 889 to 4,118 s each on 16 vCPUs (AMD EPYC, Intel Xeon).", "HSE06 single point in VASP, 4 runs (154 atoms): 1,072 to 1,148 s each on 16 vCPUs (AMD EPYC, Intel Xeon)."]}